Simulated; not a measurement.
{"formula": "HfNb2Al", "space_group": "P2_1/m", "property": "relaxed structure and formation energy", "method": {"name": "r²SCAN", "program": "dft", "known_error": "On alloys and other crystals with few anions or none in our tests, it missed measured formation enthalpies by 0.05 eV per atom and volumes by 1.5% on average. Its competing phases and elements may have used any of our builds. Put on one zero, their energies agreed within 0.13 meV per atom in nine of ten, but about one magnetic run in fifty ended in another state."}, "notes": ["A learned potential took the relaxation's first steps, and DFT finished it. No distortion of lower symmetry was looked for, except any that an order of spins or orbitals brings, so the crystal may be unstable against one.", "The values with spin–orbit coupling rest on a further run, with no atom moved. All the others leave it out.", "The hull is built from a list of measured and predicted phases of these elements, in the same method. Most of those were relaxed by a learned potential and then loosely by DFT, which in a few left the potential's cell as it was.", "In our tests the cohesive energies of 22 transition metals missed by 0.4 eV per atom on average, and a compound carries its elements' errors in proportion.", "The states at the Fermi level are averaged over about 0.1 eV.", "A label such as Nb1 counts that element's sites, in the structure's order.", "The formation energy is relative to hcp Hf, bcc Nb and fcc Al.", "Our list of phases has no other structure of this formula, so none was compared."], "values": {"formation_energy_eV_per_atom": -0.214, "energy_above_hull_meV_per_atom": 55, "cohesive_energy_eV_per_atom": 5.92, "band_gap_eV": 0.0, "states_at_fermi_level_per_eV_per_atom": 0.79, "unenhanced_sommerfeld_coefficient_mJ_per_K2_per_mol_of_atoms": 1.86, "density_g_per_cm3": 8.69, "volume_Å3_per_atom": 18.7, "magnetic_order": "none", "formation_energy_with_spin_orbit_eV_per_atom": -0.216, "band_gap_with_spin_orbit_eV": 0.0, "states_at_fermi_level_with_spin_orbit_per_eV_per_atom": 0.79, "dimensions_of_bonding": 3, "is_polar": false, "nearest_neighbours_Å": {"Nb–Al": 2.77, "Nb–Nb": 2.77, "Hf–Al": 2.85}, "neighbours": {"Hf": "5 Al (4 at 2.85 and 1 at 2.87 Å), 4 Nb (2 at 3.13 and 2 at 3.60 Å) and 6 Hf (2 at 3.41, 2 at 3.51 and 2 at 3.52 Å)", "Nb1": "10 Nb (6 at 2.77 to 2.96 and 4 at 3.41 to 3.44 Å), 2 Al at 2.91 Å and 2 Hf at 3.13 Å", "Nb2": "2 Al at 2.77 Å, 10 Nb at 2.77 to 3.41 Å and 2 Hf at 3.60 Å", "Al": "4 Nb (2 at 2.77 and 2 at 2.91 Å) and 5 Hf (4 at 2.85 and 1 at 2.87 Å)"}, "shortest_distances_of_other_pairs_Å": {"Al–Al": 3.41}, "lowest_mixture_of_other_formulas": [{"formula": "Hf2Nb2Al3", "space_group": "P6/mmm", "share_of_atoms": 0.583, "formation_energy_eV_per_atom": -0.462, "structure_is_by_analogy": true}, {"formula": "Nb", "share_of_atoms": 0.333}, {"formula": "Hf", "share_of_atoms": 0.083}], "energy_above_that_mixture_meV_per_atom": 55}, "structure": {"cell": {"a": 3.413, "b": 4.34, "c": 10.241, "beta": 99.55}, "sites": [["Hf", "2e", 0.1953, 0.25, 0.3923], ["Nb", "2e", 0.5657, 0.25, 0.132], ["Nb", "2e", 0.9462, 0.25, 0.892], ["Al", "2e", 0.3387, 0.25, 0.6761]], "relaxed_in": "r²SCAN", "before_relaxation": {"source": "a calculated one from the Alexandria database", "space_group": "P2_1/m", "cell": {"a": 3.412, "b": 4.377, "c": 10.253, "beta": 99.3}, "sites": [["Hf", "2e", 0.1901, 0.25, 0.3924], ["Nb", "2e", 0.5639, 0.25, 0.1329], ["Nb", "2e", 0.9481, 0.25, 0.8925], ["Al", "2e", 0.3433, 0.25, 0.6762]]}}, "notes_on_the_results": {"notes": ["The crystal's structure is within 0.1 Å of space group Cmcm.", "No lower state came from starting with parallel or opposed spins."]}, "run_times": {"relaxation_and_ground_state": ["The learned potential PET-MAD, first guess at the structure, which DFT may not use (8 atoms): 11 s on 4 vCPUs (AMD EPYC).", "r²SCAN single point, 9 runs (8 atoms): from 15 s (216 k-points, light settings) to 37 s (216 k-points, spin-polarised, light settings) on 4 vCPUs (AMD EPYC), summing to 3.2 min.", "r²SCAN single point, 4 runs (16 atoms, spin-polarised, light settings): from 15 s to 19 s (both of those: 120 k-points) on 16 vCPUs (AMD EPYC), summing to 67 s.", "r²SCAN relaxation, 2 runs (8 atoms): 19 s (270 k-points, 8 steps) and 43 s (576 k-points, 7 steps) on 16 vCPUs (AMD EPYC).", "r²SCAN single point with band energies (8 atoms, 300 k-points, bands at 422 k-points): 14 s on 16 vCPUs (AMD EPYC).", "r²SCAN single point with density of states (8 atoms, 140 k-points, 1,120-point k-mesh for the density of states): 13 s on 16 vCPUs (AMD EPYC).", "r²SCAN+SOC single point with density of states (8 atoms, 140 k-points, 1,120-point k-mesh for the density of states): 35 s on 16 vCPUs (AMD EPYC).", "Together these used 64 vCPU-minutes."]}}